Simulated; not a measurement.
{"formula": "RbYHgBr6", "space_group": "P-31c", "property": "relaxed structure and formation energy", "method": {"name": "r²SCAN+rVV10", "program": "dft"}, "notes": ["A learned potential took the relaxation's first steps, and DFT finished it. No distortion of lower symmetry was looked for, except any that an order of spins or orbitals brings, so the crystal may be unstable against one.", "The values with spin–orbit coupling rest on a further run, with no atom moved. All the others leave it out.", "The hull is built from a list of measured and predicted phases of these elements, in the same method. Most of those were relaxed by a learned potential and then loosely by DFT, which in a few left the potential's cell as it was.", "In our tests the cohesive energies of 22 transition metals missed by 0.4 eV per atom on average, and a compound carries its elements' errors in proportion.", "Our list of phases has no other structure of this formula, so none was compared.", "The gap of a halide in r²SCAN+rVV10 is typically 25 to 35% too narrow, by our tests."], "values": {"formation_energy_eV_per_atom": -1.554, "energy_above_hull_meV_per_atom": 46, "cohesive_energy_eV_per_atom": 3.2, "band_gap_eV": 2.68, "gap_is_direct": true, "least_direct_gap_eV": 2.68, "density_g_per_cm3": 4.31, "volume_Å3_per_atom": 36.58, "magnetic_order": "none", "formation_energy_with_spin_orbit_eV_per_atom": -1.548, "band_gap_with_spin_orbit_eV": 2.6, "least_direct_gap_with_spin_orbit_eV": 2.6, "dimensions_of_bonding": 3, "is_polar": false, "nearest_neighbours_Å": {"Y–Br": 2.8, "Hg–Br": 2.82, "Rb–Br": 3.37}, "neighbours": {"Rb": "6 Br at 3.37 Å [RbBr₆ octahedron]", "Y": "6 Br at 2.80 Å [YBr₆ octahedron, angles 84 to 99°]", "Hg": "6 Br at 2.82 Å [HgBr₆ octahedron, angles 83 to 99°]", "Br": "1 Y at 2.80 Å, 1 Hg at 2.82 Å and 1 Rb at 3.37 Å"}, "lowest_mixture_of_other_formulas": [{"formula": "RbY2Br7", "space_group": "Pnma", "share_of_atoms": 0.37, "formation_energy_eV_per_atom": -2.134, "structure_is_by_analogy": true}, {"formula": "HgBr2", "space_group": "Cmc2_1", "share_of_atoms": 0.333, "formation_energy_eV_per_atom": -0.542, "structure_is_from": "the Materials Project"}, {"formula": "Rb2YBr5", "space_group": "Pnma", "share_of_atoms": 0.296, "formation_energy_eV_per_atom": -2.122, "structure_is_by_analogy": true}], "energy_above_that_mixture_meV_per_atom": 46}, "structure": {"cell": {"a": 7.266, "c": 14.4}, "sites": [["Rb", "2b", 0, 0, 0], ["Y", "2c", "1/3", "2/3", 0.25], ["Hg", "2d", "2/3", "1/3", 0.25], ["Br", "12i", 0.0022, 0.3785, 0.1358]], "relaxed_in": "r²SCAN+rVV10", "before_relaxation": {"source": "a calculated one from the Alexandria database", "space_group": "P-31c", "cell": {"a": 7.389, "c": 15.214}, "sites": [["Rb", "2b", 0, 0, 0], ["Y", "2c", "1/3", "2/3", 0.25], ["Hg", "2d", "2/3", "1/3", 0.25], ["Br", "12i", 0.0047, 0.3794, 0.1413]]}}, "notes_on_the_results": {"notes": ["Through its 6 Br, Y shares edges with 3 Hg. Through its 6 Br, Hg shares edges with 3 Y. That count leaves out Rb.", "The formation energy is relative to bcc Rb, hcp Y (ferromagnetic in r²SCAN+rVV10, unlike the real metal; the moments lower that metal by about 40 meV per Y atom), solid Hg and solid Br₂.", "No moments survive from a start with parallel spins.", "The band gap is direct, at Γ."], "on_the_method": {"known_error": "On compounds with a large volume per atom in our tests, it missed measured formation enthalpies by 0.06 eV per atom and volumes by 1.7% on average. Its competing phases and elements may have used any of our builds. Put on one zero, their energies agreed within 0.13 meV per atom in nine of ten, but about one magnetic run in fifty ended in another state."}}, "run_times": {"relaxation_and_ground_state": ["The learned potential PET-MAD, first guess at the structure, which DFT may not use (18 atoms): 13 s on 4 vCPUs (Intel Xeon).", "r²SCAN+rVV10 single point (18 atoms, 32 k-points, spin-polarised): 8 s on 16 vCPUs (AMD EPYC).", "r²SCAN+rVV10 single point (18 atoms, 12 k-points): 10 s on 4 vCPUs (Intel Xeon).", "r²SCAN+rVV10 relaxation, 3 runs (18 atoms): from 8 s (32 k-points, 2 steps) to 15 s (32 k-points, 8 steps) on 16 vCPUs (Intel Xeon), summing to 34 s.", "r²SCAN+rVV10 single point with band energies (18 atoms, 32 k-points, bands at 28 k-points): 11 s on 16 vCPUs (Intel Xeon).", "r²SCAN+rVV10 single point with band energies (18 atoms, 32 k-points, bands at 3 k-points): 16 s on 4 vCPUs (Intel Xeon).", "r²SCAN+rVV10+SOC single point with band energies (18 atoms, 12 k-points, bands at 8 k-points): 7 s on 16 vCPUs (AMD EPYC).", "Together these used 19 vCPU-minutes."]}}